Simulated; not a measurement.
{"formula": "TlBaBr3", "space_group": "Cmcm", "property": "Bader charges", "method": {"name": "r²SCAN+rVV10, with Bader's analysis of the density", "program": "our DFT code", "known_error": "In our tests on over 100 crystals, our DFT code's and VASP's mean charges of an element differed by 0.01 e in the median, and by about 0.3 e at most, in perchlorates, where our DFT code's match a calculation with all the electrons."}, "notes": ["A Bader charge is not an oxidation state: in a salt it's usually smaller, and in an alloy it also counts how the atoms share the space.", "Our own script averages the atoms' charges, and gives any maximum of the density on a bond between two like atoms of a non-metal or metalloid to those atoms.", "The values leave out spin–orbit coupling.", "The remaining notes are on the crystal's structure and ground state.", "Without spin–orbit coupling, the gap in r²SCAN+rVV10 of a halide of Tl or Pb is typically about 10% too narrow.", "With spin–orbit coupling a gap in r²SCAN+rVV10 is usually too narrow, so it needn't be nearer the real one than the gap without."], "values": {"mean_charges_e": {"Tl": 0.71, "Ba": 1.55, "Br": -0.75}, "mean_basin_volumes_Å3": {"Tl": 33.1, "Ba": 27.9, "Br": 42.6}}, "structure": {"cell": {"a": 4.656, "b": 14.193, "c": 11.453}, "sites": [["Tl", "4c", 0, 0.2466, 0.25], ["Ba", "4a", 0, 0, 0], ["Br", "4c", 0, 0.906, 0.25], ["Br", "8f", 0, 0.3541, 0.5635]], "relaxed_in": "r²SCAN+rVV10", "starting_structure": "a calculated one from the Alexandria database"}, "ground_state": {"method": "r²SCAN+rVV10", "program": "our DFT code", "energy_above_hull_meV_per_atom": 87, "magnetic_order": "none"}, "run_times": {"this_property": ["Our DFT code, r²SCAN+rVV10 single point with Bader charges (10 atoms, 96 k-points): 32 s on 4 vCPUs (Intel Xeon)."]}}